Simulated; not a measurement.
{"formula": "C8H6Cl2Cu2N4", "space_group": "P2_1/c", "property": "refractive index and optical absorption", "method": {"name": "r²SCAN+rVV10 by independent particles, moved to HSE06's gap, without excitons, local fields, phonons or spin–orbit coupling", "program": "dft", "known_error": "In our tests on 54 crystals with direct gaps over 1.2 eV, it missed the refractive index measured below the gap by 3% on average, while Abbe numbers were about a quarter too high, and absorption near the edge was often only half the measured."}, "notes": ["Local fields would lower the index and the absorption most for light polarised perpendicular to its layers. In our tests on four layered semiconductors, that index less the one within the layers was 0.2 to 0.6 too high, so a large birefringence may be half the real one, and a small one many times too small or of the wrong sign.", "The onsets share the error of HSE06's gap. In our tests on 80 compounds of Cu or Ag, HSE06 missed the measured gap by 0.35 eV on average, and was usually too narrow.", "Coordinates of k are in the reciprocal axes of the conventional cell.", "The remaining notes are on the crystal's structure and ground state.", "r²SCAN binds monovalent Cu in halides too weakly against divalent Cu and the metal, by 0.3 to 0.5 eV for each Cu atom in our tests against measurement. So it makes the real CuCl, CuBr and CuI unstable, and halides with less Cu too stable.", "r²SCAN+rVV10 puts Cu's and Ag's filled d levels too high, so such a compound's gap is typically 0.6 to 1.1 eV too narrow, and can close."], "values": {"refractive_index_at_long_wavelengths": 2.33, "electronic_permittivity": 5.41, "refractive_index_at_589_nm": 2.18, "refractive_index_at_589_nm_by_polarisation": {"at 18° from c": 2.07, "along b": 2.54, "at 43° from a": 2.05}, "birefringence_at_long_wavelengths": 0.782, "birefringence_at_589_nm": 0.497, "abbe_number": null, "onset_of_direct_absorption_at_1_per_μm_eV": 1.78, "onset_above_band_gap_eV": 0.07, "onset_of_direct_absorption_at_10_per_μm_eV": 1.81, "direct_absorption_at_589_nm_per_μm": 35, "efficiency_of_an_ideal_solar_cell_0.5_μm_thick_by_direct_absorption_percent": 26.0}, "structure": {"cell": {"a": 6.293, "b": 13.279, "c": 6.542, "beta": 114.44}, "sites": [["Cu", "4e", 0.0338, 0.2291, 0.218], ["C", "4e", 0.1991, 0.5452, 0.254], ["C", "4e", 0.3076, 0.6148, 0.9293], ["C", "4e", 0.3472, 0.0124, 0.6949], ["C", "4e", 0.415, 0.5249, 0.0317], ["N", "4e", 0.1095, 0.6334, 0.1572], ["N", "4e", 0.1573, 0.6654, 0.9852], ["H", "4e", 0.1472, 0.5206, 0.3847], ["H", "4e", 0.3411, 0.6498, 0.7958], ["H", "4e", 0.4053, 0.0839, 0.779], ["Cl", "4e", 0.2762, 0.1838, 0.0522]], "relaxed_in": "r²SCAN+rVV10", "starting_structure": "a measured one from the Crystallography Open Database"}, "ground_state": {"method": "r²SCAN+rVV10", "program": "dft", "energy_above_hull_meV_per_atom": 297, "magnetic_order": "none"}, "notes_on_the_results": {"notes": ["Every transition is moved up by 0.89 eV, which makes the least direct gap 1.78 eV, as in HSE06. The band gap in HSE06 is 1.71 eV, and without phonons nothing is absorbed between the two.", "The transition across r²SCAN+rVV10's least direct gap, at a point near k = (0.13, 0.02, 0.37), is forbidden or nearly so: its Kane energy 2|p|²/m is under 0.01 eV. The first transition at that point whose mean Kane energy is 1 eV or more lies 2.95 eV higher. But absorption is strong just above that gap, so the transition across the least direct gap doesn't describe the edge.", "The polarisations' onsets lie close together: their spread, from where one reaches 1 per μm to where all do, is 0.04 eV.", "Up to 9 eV, the mean ε₂, smoothed, has 6 peaks, of which the lowest in energy and the most prominent are 9.5 at 2.0 eV, 3.9 at 2.8 eV, 3.2 at 6.4 eV and 2.7 at 7.7 eV.", "Light of 589 nm lies above the direct gap, so the index there is the real part of a complex one, which we haven't tested and which can change fast with the wavelength. The mean index doesn't rise from 656 nm to 486, where it is 3.77 and 1.58, so it has no Abbe number.", "Sunlight (AM1.5G) offers 22.2 mA/cm² above the band gap of 1.71 eV, of which a film 500 nm thick on a mirror, with no reflection at its front, absorbs 20.1 by direct transitions. With only the radiative loss of a perfect absorber with that gap, a film's efficiency would be 26.0%.", "The remaining notes are on the crystal's structure and ground state.", "Its volume ends 5% smaller than in the measured structure from which it began. The calculation leaves out thermal and zero-point expansion."]}, "run_times": {"this_property": ["HSE06 single point with band energies (44 atoms, 30 k-points, bands at 9 k-points): 79 s on 32 vCPUs (AMD EPYC).", "r²SCAN+rVV10 single point with independent-particle optics, 2 runs (44 atoms, 64 k-points): 45 s (1 k-point for the optics, 54 empty bands) and 8.8 min (115 empty bands) on 16 vCPUs (AMD EPYC).", "Together these used 3.3 vCPU-hours."]}}